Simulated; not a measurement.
{"formula": "KTl2VO4", "space_group": "Pmn2_1", "property": "refractive index and optical absorption", "method": {"name": "r²SCAN+rVV10 by independent particles, moved to HSE06's gap, without excitons, local fields, phonons or spin–orbit coupling", "program": "dft", "known_error": "In our tests on 54 crystals with direct gaps over 1.2 eV, it missed the refractive index measured below the gap by 3% on average, while Abbe numbers were about a quarter too high, and absorption near the edge was often only half the measured."}, "notes": ["Local fields would lower the index and the absorption most for light polarised perpendicular to its layers. In our tests on four layered semiconductors, that index less the one within the layers was 0.2 to 0.6 too high, so a large birefringence may be half the real one, and a small one many times too small or of the wrong sign. If p, d or f levels of Tl form a band edge, spin–orbit coupling mixes them, which can brighten a weak or forbidden transition, though not one that parity forbids, and can shrink the spread between polarisations.", "The onsets share the error of HSE06's gap. In our tests on 25 oxides of early transition metals to which it gave 2 to 4 eV, HSE06 missed the measured gap, mostly an edge of absorption, by 0.4 eV on average, and was usually too wide.", "Coordinates of k are in the reciprocal axes of the conventional cell.", "The remaining notes are on the crystal's structure and ground state.", "In our tests on thirteen oxides of pentavalent V, the gap in r²SCAN was from 13% narrower than the measured one to 30% wider, and more often wider."], "caution": "Some of these results are doubtful; see the notes after them.", "values": {"refractive_index_at_long_wavelengths": 2.1, "electronic_permittivity": 4.43, "refractive_index_at_589_nm": 2.21, "refractive_index_at_589_nm_by_polarisation": {"along a": 2.2, "along b": 2.19, "along c": 2.25}, "birefringence_at_long_wavelengths": 0.047, "birefringence_at_589_nm": 0.059, "abbe_number": 13, "onset_of_direct_absorption_at_1_per_μm_eV": 3.59, "onset_above_band_gap_eV": 0.9, "onset_of_direct_absorption_at_10_per_μm_eV": 3.77, "direct_absorption_at_589_nm_per_μm": 0, "efficiency_of_an_ideal_solar_cell_0.5_μm_thick_by_direct_absorption_percent": 1.0}, "structure": {"cell": {"a": 7.695, "b": 7.503, "c": 5.608}, "sites": [["K", "2a", 0, 0.1313, 0], ["Tl", "4b", 0.2493, 0.3388, 0.489], ["V", "2a", 0, 0.8828, 0.5013], ["O", "2a", 0, 0.1142, 0.4891], ["O", "2a", 0, 0.8182, 0.7982], ["O", "4b", 0.1805, 0.8058, 0.3615]], "relaxed_in": "r²SCAN+rVV10", "starting_structure": "a calculated one from the Alexandria database"}, "ground_state": {"method": "r²SCAN+rVV10", "program": "dft", "energy_above_hull_meV_per_atom": 33, "magnetic_order": "none"}, "notes_on_the_results": {"notes": ["Every transition is moved up by 0.53 eV, which makes the least direct gap 2.88 eV, as in HSE06. The band gap in HSE06 is 2.69 eV, and without phonons nothing is absorbed between the two.", "The transition across r²SCAN+rVV10's least direct gap, at a point near k = (0, 0.5, 0.13), is forbidden or nearly so: its Kane energy 2|p|²/m is under 0.01 eV. The first transition at that point whose mean Kane energy is 1 eV or more lies 1.11 eV higher.", "Direct absorption that is under 1 per μm, but can still matter in a thick piece, begins at the least direct gap of 2.88 eV.", "Some polarisation reaches 1 per μm at 3.57 eV, and at 3.73 eV all of them do, a spread of 0.16 eV. By axis, it is first reached at 3.57 eV along a, 3.63 eV along b and 3.73 eV along c.", "Up to 10 eV, the mean ε₂, smoothed by 0.1 eV, has peaks of 4.2 at 4.1 eV, 6.2 at 5.5 eV and 5.8 at 6.9 eV.", "Sunlight (AM1.5G) offers 4.1 mA/cm² above the band gap of 2.69 eV, of which a film 500 nm thick on a mirror, with no reflection at its front, absorbs 0.5 by direct transitions. With only the radiative loss of a perfect absorber with that gap, a film's efficiency would be 1.0%.", "Spin–orbit coupling, which is left out, narrows the least direct gap by 0.09 eV, and may move the onsets by as much."]}, "run_times": {"this_property": ["HSE06 single point with band energies (16 atoms, 36 k-points, bands at 4 k-points): 32 s on 16 vCPUs (Intel Xeon).", "r²SCAN+rVV10 single point with independent-particle optics (16 atoms, 48 k-points, 24-point k-mesh for the optics, 145 bands, k·p interpolation between the k-points): 2.9 min on 4 vCPUs (Intel Xeon).", "r²SCAN+rVV10 single point with independent-particle optics (16 atoms, 48 k-points, 1 k-point for the optics, 36 empty bands): 53 s on 4 vCPUs (Intel Xeon).", "Together these used 24 vCPU-minutes."]}}